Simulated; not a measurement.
{"material": "amorphous Si₀.₆Ti₀.₄O₂ on AlGaAs₂", "family": "amorphous insulators on silicon, germanium and other cubic channels", "design": {"channel": "AlGaAs2", "host": "Si", "guest": "Ti", "share": 0.4, "nitrogen": 0}, "what": "one periodic stack of amorphous Si₀.₆Ti₀.₄O₂ and AlGaAs₂(001), with two interfaces", "formula": "Al24Ga24Ti19As40O106Si28", "method": "A stack is periodic, with two abrupt interfaces on AlGaAs₂(001), and has no native oxide, interlayer, hydrogen or fixed charge. Both of the channel's faces end in Al and Ga. The insulator has just enough extra anions to take the electrons of the faces' cut bonds. The channel is an unstrained, ordered cell of eight atoms, and not a random alloy. The insulator was melted and quenched between the faces by the learned potential PET-MAD, with every mass set to 25 u, under restraints that keep the channel whole, its back bonds free of anions, the anions apart and the film unpolarised. Then r²SCAN relaxed it for up to about eight steps at one k-point, with the channel's inner planes held, and lined up the two sides by the potentials at their atoms. The insulator's edges are medians over 6 cells of the glass alone, which PET-MAD quenched and r²SCAN relaxed. They are from PBE0 with 1/ε∞ of exact exchange, in one snapshot of PET-MAD's zero-point and 300 K vibrations. The channel's edges are HSE06's at r²SCAN's lattice, with the valence edge raised as spin–orbit coupling raises r²SCAN's. The code is our DFT code, but for the channel's lattice and spin–orbit shift and the glass's ε∞, which are VASP's.", "check_against_measurements": {"summary": "This method failed its check, against internal photoemission from one group on 12 channels and photoemission from seven groups on silicon. Between channels, a change in the insulator's conduction edge over the channel's valence edge was 0.68 eV off (root mean square), where 0.5 was allowed and predicting no change gives 0.70. A change of insulator was 0.69 eV off for electrons, against 0.64, and 0.87 for holes, against 0.92. Without silica, both were about twice as far off as predicting no change. Against internal photoemission, the conduction edges of insulators other than silica lay 0.5 eV too low on silicon, on average, and 0.5 eV too high on germanium. Barriers for holes were 0.7 eV too high on average, and Al₂O₃'s and HfO₂'s on silicon 0.9 to 2.3 eV too high. Nine of the alloy channels weren't compared, SiGe among them. The channel's gap, which the barrier for electrons subtracts, is unchecked, as are the density, the permittivity and the bonds.", "properties": {}}, "caveats": ["The potential feels no long-range field, and it sets where the ions near the interface end up, and so the interface's dipole. Melting eight pairs again in r²SCAN moved their mean barriers by up to 0.7 eV, and the standard errors leave that out.", "A stack has a gap if r²SCAN gives it over 0.3 eV at its one k-point. The others are averaged in, and the mean is unsound if they are the majority.", "By our own rule, a cell is partly crystallised if its cations' strongest Bragg peak is over half a perfect crystal's. Glassy ones have 0.15 to 0.4 of it, and some lie between.", "The hybrid's gaps of these glasses can miss those of real films by about 2 eV either way. Silica's is 9.9 eV against a measured 8.9 (Afanas'ev and Stesmans, 2000)."], "this_stack": {"electron_barrier_ev": null, "hole_barrier_ev": null, "r2scan_gap_at_one_k_point_ev": 0.076}, "mean_of_all_stacks": {"electron_barrier_ev": null, "hole_barrier_ev": null, "percent_with_a_gap": 40.0}, "partly_crystallised": false, "strongest_bragg_peak_of_the_cations": 0.156, "mean_atom_of_the_channel_faces": {"bonds_to_insulator_anions": 2.062, "bonds_to_insulator_cations": 0.125, "bonds_along_the_face": 0.0, "share_with_under_four_bonds": 0.062}, "largest_force_left_ev_angstrom": 0.104, "quench_ps": 13.8, "structure_from_learned_potential": {"lattice_angstrom": [[11.347, 0.0, 0.0], [0.0, 11.347, 0.0], [0.0, 0.0, 34.143]], "sites_fractional": [["Al", 0.0238, 0.0161, 0.4218], ["Ga", 0.2297, 0.2217, 0.4146], ["Al", 0.0474, 0.5512, 0.4307], ["Ga", 0.2555, 0.7399, 0.4093], ["Al", 0.5147, 0.0268, 0.4215], ["Ga", 0.724, 0.228, 0.4157], ["Al", 0.5281, 0.5283, 0.4139], ["Ga", 0.7454, 0.7206, 0.4038], ["As", 0.1211, 0.3804, 0.3793], ["As", 0.3772, 0.1182, 0.3736], ["As", 0.1244, 0.8759, 0.3751], ["As", 0.3877, 0.6248, 0.3682], ["As", 0.6199, 0.373, 0.3739], ["As", 0.878, 0.1218, 0.3777], ["As", 0.621, 0.8776, 0.3776], ["As", 0.8922, 0.6078, 0.3721], ["Al", 0.0005, 0.253, 0.3358], ["Ga", 0.2507, 0.9975, 0.3327], ["Al", 0.0006, 0.7489, 0.3325], ["Ga", 0.2475, 0.4927, 0.3339], ["Al", 0.4966, 0.2489, 0.3328], ["Ga", 0.7528, 0.0013, 0.3349], ["Al", 0.5054, 0.7577, 0.3309], ["Ga", 0.7505, 0.4952, 0.3328], ["As", 0.1246, 0.125, 0.2908], ["As", 0.3754, 0.375, 0.2908], ["As", 0.1246, 0.625, 0.2908], ["As", 0.3754, 0.875, 0.2908], ["As", 0.6246, 0.125, 0.2908], ["As", 0.8754, 0.375, 0.2908], ["As", 0.6246, 0.625, 0.2908], ["As", 0.8754, 0.875, 0.2908], ["Al", 0.0, 0.0, 0.2493], ["Ga", 0.25, 0.25, 0.2493], ["Al", 0.0, 0.5, 0.2493], ["Ga", 0.25, 0.75, 0.2493], ["Al", 0.5, 0.0, 0.2493], ["Ga", 0.75, 0.25, 0.2493], ["Al", 0.5, 0.5, 0.2493], ["Ga", 0.75, 0.75, 0.2493], ["As", 0.1246, 0.375, 0.2077], ["As", 0.3754, 0.125, 0.2077], ["As", 0.1246, 0.875, 0.2077], ["As", 0.3754, 0.625, 0.2077], ["As", 0.6246, 0.375, 0.2077], ["As", 0.8754, 0.125, 0.2077], ["As", 0.6246, 0.875, 0.2077], ["As", 0.8754, 0.625, 0.2077], ["Al", 0.0, 0.25, 0.1662], ["Ga", 0.25, 0.0, 0.1662], ["Al", 0.0, 0.75, 0.1662], ["Ga", 0.25, 0.5, 0.1662], ["Al", 0.5, 0.25, 0.1662], ["Ga", 0.75, 0.0, 0.1662], ["Al", 0.5, 0.75, 0.1662], ["Ga", 0.75, 0.5, 0.1662], ["As", 0.1246, 0.125, 0.1246], ["As", 0.3754, 0.375, 0.1246], ["As", 0.1246, 0.625, 0.1246], ["As", 0.3754, 0.875, 0.1246], ["As", 0.6246, 0.125, 0.1246], ["As", 0.8754, 0.375, 0.1246], ["As", 0.6246, 0.625, 0.1246], ["As", 0.8754, 0.875, 0.1246], ["Al", 0.999, 0.0015, 0.0831], ["Ga", 0.2506, 0.2517, 0.0814], ["Al", 0.9983, 0.4953, 0.0836], ["Ga", 0.2595, 0.7486, 0.0829], ["Al", 0.4946, 0.0053, 0.0833], ["Ga", 0.7562, 0.2512, 0.0815], ["Al", 0.499, 0.4993, 0.0828], ["Ga", 0.7462, 0.7552, 0.0829], ["As", 0.1206, 0.3746, 0.0399], ["As", 0.3854, 0.1372, 0.0386], ["As", 0.1367, 0.8841, 0.045], ["As", 0.3845, 0.6283, 0.0408], ["As", 0.6283, 0.377, 0.0422], ["As", 0.8815, 0.1226, 0.0374], ["As", 0.6095, 0.8756, 0.043], ["As", 0.8707, 0.6199, 0.0461], ["Al", 0.0387, 0.22, 0.9969], ["Ga", 0.2503, 0.0127, 0.0019], ["Al", 0.0136, 0.7425, 0.0116], ["Ga", 0.2188, 0.5416, 0.0055], ["Al", 0.526, 0.2532, 0.9945], ["Ga", 0.7037, 0.0331, 0.0056], ["Al", 0.5411, 0.7129, 0.9924], ["Ga", 0.7307, 0.5221, 0.9998], ["O", 0.3848, 0.3844, 0.5543], ["Si", 0.9272, 0.7147, 0.7211], ["Ti", 0.6557, 0.8446, 0.5659], ["O", 0.5346, 0.4511, 0.826], ["Si", 0.7978, 0.494, 0.751], ["O", 0.5531, 0.9151, 0.5336], ["O", 0.8911, 0.171, 0.5744], ["Si", 0.6123, 0.39, 0.8615], ["O", 0.2975, 0.5588, 0.5111], ["O", 0.4504, 0.0501, 0.8256], ["O", 0.9114, 0.8393, 0.9907], ["Si", 0.9622, 0.173, 0.9082], ["O", 0.6635, 0.1289, 0.7027], ["Ti", 0.2259, 0.1529, 0.9228], ["O", 0.6512, 0.6083, 0.4318], ["Si", 0.1944, 0.1496, 0.5645], ["Si", 0.8545, 0.4046, 0.4818], ["O", 0.9266, 0.9987, 0.6393], ["O", 0.2323, 0.1132, 0.668], ["Si", 0.3918, 0.5221, 0.5441], ["O", 0.7007, 0.7168, 0.9846], ["O", 0.0017, 0.8665, 0.5805], ["Ti", 0.8018, 0.0869, 0.6076], ["O", 0.2235, 0.5312, 0.8825], ["O", 0.8859, 0.8515, 0.7308], ["Ti", 0.8682, 0.3346, 0.6785], ["Si", 0.5798, 0.7715, 0.6565], ["O", 0.4477, 0.8825, 0.8933], ["O", 0.9645, 0.3862, 0.5914], ["Si", 0.4746, 0.9388, 0.7973], ["O", 0.1705, 0.493, 0.726], ["Ti", 0.4825, 0.2683, 0.5687], ["O", 0.8732, 0.4952, 0.6554], ["O", 0.3588, 0.5989, 0.5824], ["O", 0.656, 0.7208, 0.8902], ["O", 0.2438, 0.0847, 0.5262], ["Ti", 0.3478, 0.2109, 0.6461], ["Ti", 0.4435, 0.8477, 0.5008], ["O", 0.375, 0.1383, 0.9003], ["O", 0.4678, 0.1248, 0.673], ["Ti", 0.5529, 0.0209, 0.7045], ["O", 0.9776, 0.7585, 0.514], ["Ti", 0.9842, 0.5242, 0.6148], ["O", 0.6736, 0.6261, 0.8166], ["O", 0.5927, 0.434, 0.9054], ["Ti", 0.712, 0.5251, 0.6481], ["Si", 0.7988, 0.7432, 0.8863], ["O", 0.6186, 0.1413, 0.9796], ["O", 0.4654, 0.3536, 0.9609], ["O", 0.1101, 0.6479, 0.9912], ["Si", 0.3209, 0.6298, 0.8913], ["Si", 0.023, 0.7434, 0.5578], ["O", 0.472, 0.6294, 0.7793], ["O", 0.7121, 0.7179, 0.5368], ["O", 0.3552, 0.8031, 0.5443], ["O", 0.7048, 0.532, 0.597], ["O", 0.3272, 0.2365, 0.4601], ["O", 0.8073, 0.754, 0.4603], ["O", 0.3171, 0.9051, 0.6871], ["Si", 0.3181, 0.5909, 0.4655], ["O", 0.2039, 0.5692, 0.4376], ["O", 0.7657, 0.9496, 0.5822], ["O", 0.8999, 0.3353, 0.5208], ["Si", 0.1764, 0.6313, 0.7369], ["O", 0.5528, 0.7527, 0.4807], ["O", 0.0413, 0.4736, 0.9234], ["O", 0.2577, 0.485, 0.9569], ["O", 0.4908, 0.2843, 0.6252], ["Ti", 0.6879, 0.6701, 0.4854], ["Si", 0.3625, 0.8522, 0.9324], ["O", 0.1208, 0.91, 0.6476], ["O", 0.5814, 0.2521, 0.8588], ["O", 0.8024, 0.455, 0.9562], ["O", 0.8293, 0.6133, 0.7267], ["O", 0.2774, 0.7491, 0.9128], ["Si", 0.1989, 0.984, 0.6811], ["O", 0.0261, 0.7031, 0.441], ["Si", 0.9656, 0.2833, 0.558], ["O", 0.529, 0.5516, 0.5321], ["O", 0.0952, 0.9742, 0.7143], ["O", 0.0874, 0.1109, 0.8986], ["O", 0.0447, 0.6793, 0.7454], ["O", 0.6538, 0.4875, 0.7575], ["O", 0.5665, 0.5591, 0.9738], ["Ti", 0.6242, 0.2182, 0.6564], ["O", 0.2903, 0.773, 0.6235], ["O", 0.4267, 0.9839, 0.4654], ["O", 0.7493, 0.4375, 0.8552], ["O", 0.9623, 0.474, 0.4633], ["O", 0.4496, 0.7985, 0.9638], ["O", 0.8558, 0.7238, 0.9287], ["O", 0.4551, 0.7232, 0.6738], ["Si", 0.8019, 0.7978, 0.9655], ["O", 0.6248, 0.339, 0.5557], ["O", 0.7815, 0.3181, 0.4555], ["O", 0.9697, 0.7476, 0.6762], ["O", 0.9144, 0.2833, 0.883], ["Si", 0.9507, 0.7885, 0.4682], ["O", 0.2057, 0.3073, 0.9133], ["O", 0.7588, 0.5072, 0.5015], ["O", 0.3673, 0.8414, 0.7935], ["O", 0.127, 0.1162, 0.435], ["Ti", 0.3634, 0.1239, 0.4922], ["O", 0.8111, 0.2067, 0.6534], ["O", 0.6174, 0.1257, 0.4357], ["O", 0.8621, 0.0758, 0.9127], ["O", 0.5135, 0.981, 0.755], ["O", 0.2444, 0.65, 0.7788], ["Si", 0.7582, 0.9837, 0.9057], ["O", 0.0272, 0.3208, 0.6788], ["O", 0.4308, 0.5738, 0.9142], ["Si", 0.5055, 0.4753, 0.9405], ["Si", 0.5781, 0.545, 0.793], ["Si", 0.2929, 0.7255, 0.5784], ["Si", 0.1824, 0.448, 0.9201], ["O", 0.2394, 0.6958, 0.6999], ["Si", 0.3222, 0.7692, 0.6697], ["Ti", 0.1564, 0.4171, 0.6792], ["O", 0.3062, 0.1905, 0.5924], ["O", 0.6743, 0.3804, 0.6678], ["Ti", 0.9682, 0.9083, 0.6881], ["O", 0.1149, 0.0642, 0.5917], ["O", 0.6697, 0.6659, 0.6677], ["Ti", 0.6665, 0.4861, 0.5474], ["O", 0.8627, 0.5099, 0.7933], ["O", 0.3822, 0.6778, 0.8476], ["O", 0.6119, 0.8935, 0.6787], ["O", 0.1231, 0.5228, 0.6401], ["O", 0.8392, 0.3756, 0.7295], ["O", 0.6367, 0.0362, 0.89], ["O", 0.1619, 0.1402, 0.9761], ["Ti", 0.5314, 0.7788, 0.8646], ["O", 0.9674, 0.2516, 0.9509], ["O", 0.578, 0.792, 0.6098], ["O", 0.3277, 0.738, 0.4606], ["O", 0.2882, 0.9653, 0.9485], ["O", 0.2918, 0.3435, 0.668], ["O", 0.5723, 0.8585, 0.8221], ["O", 0.9659, 0.9243, 0.4576], ["O", 0.7375, 0.9214, 0.9493], ["O", 0.4704, 0.1646, 0.5292], ["Ti", 0.5062, 0.1143, 0.8712], ["Si", 0.7917, 0.5543, 0.8313], ["Ti", 0.9071, 0.3947, 0.9241], ["O", 0.9506, 0.6404, 0.5808], ["Si", 0.3615, 0.6998, 0.7983], ["O", 0.6474, 0.1299, 0.6123], ["O", 0.4318, 0.517, 0.4527], ["O", 0.1588, 0.708, 0.5636], ["Si", 0.0421, 0.9617, 0.6114], ["O", 0.8087, 0.8824, 0.8758], ["O", 0.8617, 0.6484, 0.8577], ["O", 0.1039, 0.2532, 0.5518]]}, "structure_after_r2scan": {"lattice_angstrom": [[11.347, 0.0, 0.0], [0.0, 11.347, 0.0], [0.0, 0.0, 34.143]], "sites_fractional": [["Al", 0.0187, 0.0171, 0.4214], ["Ga", 0.2264, 0.22, 0.4146], ["Al", 0.0311, 0.5529, 0.4283], ["Ga", 0.2437, 0.7337, 0.4086], ["Al", 0.5073, 0.0229, 0.4208], ["Ga", 0.7149, 0.2258, 0.4167], ["Al", 0.5169, 0.5272, 0.4122], ["Ga", 0.7398, 0.725, 0.3993], ["As", 0.1179, 0.3791, 0.3798], ["As", 0.3727, 0.1182, 0.3734], ["As", 0.1201, 0.8754, 0.3753], ["As", 0.3811, 0.6271, 0.3676], ["As", 0.6157, 0.3716, 0.3745], ["As", 0.8725, 0.1236, 0.3787], ["As", 0.6165, 0.8805, 0.3759], ["As", 0.8878, 0.6076, 0.3708], ["Al", 0.9982, 0.2512, 0.3358], ["Ga", 0.2486, 0.9956, 0.3324], ["Al", 0.9991, 0.7485, 0.3316], ["Ga", 0.2438, 0.4904, 0.3334], ["Al", 0.4947, 0.2474, 0.3325], ["Ga", 0.7527, 0.0028, 0.3341], ["Al", 0.5031, 0.7567, 0.3302], ["Ga", 0.7464, 0.4914, 0.3322], ["As", 0.1246, 0.125, 0.2908], ["As", 0.3754, 0.375, 0.2908], ["As", 0.1246, 0.625, 0.2908], ["As", 0.3754, 0.875, 0.2908], ["As", 0.6246, 0.125, 0.2908], ["As", 0.8754, 0.375, 0.2908], ["As", 0.6246, 0.625, 0.2908], ["As", 0.8754, 0.875, 0.2908], ["Al", 0.0, 0.0, 0.2493], ["Ga", 0.25, 0.25, 0.2493], ["Al", 0.0, 0.5, 0.2493], ["Ga", 0.25, 0.75, 0.2493], ["Al", 0.5, 0.0, 0.2493], ["Ga", 0.75, 0.25, 0.2493], ["Al", 0.5, 0.5, 0.2493], ["Ga", 0.75, 0.75, 0.2493], ["As", 0.1246, 0.375, 0.2077], ["As", 0.3754, 0.125, 0.2077], ["As", 0.1246, 0.875, 0.2077], ["As", 0.3754, 0.625, 0.2077], ["As", 0.6246, 0.375, 0.2077], ["As", 0.8754, 0.125, 0.2077], ["As", 0.6246, 0.875, 0.2077], ["As", 0.8754, 0.625, 0.2077], ["Al", 0.0, 0.25, 0.1662], ["Ga", 0.25, 0.0, 0.1662], ["Al", 0.0, 0.75, 0.1662], ["Ga", 0.25, 0.5, 0.1662], ["Al", 0.5, 0.25, 0.1662], ["Ga", 0.75, 0.0, 0.1662], ["Al", 0.5, 0.75, 0.1662], ["Ga", 0.75, 0.5, 0.1662], ["As", 0.1246, 0.125, 0.1246], ["As", 0.3754, 0.375, 0.1246], ["As", 0.1246, 0.625, 0.1246], ["As", 0.3754, 0.875, 0.1246], ["As", 0.6246, 0.125, 0.1246], ["As", 0.8754, 0.375, 0.1246], ["As", 0.6246, 0.625, 0.1246], ["As", 0.8754, 0.875, 0.1246], ["Al", 0.998, 0.0011, 0.0837], ["Ga", 0.2513, 0.2503, 0.081], ["Al", 0.0006, 0.4932, 0.0836], ["Ga", 0.2571, 0.7499, 0.0833], ["Al", 0.4953, 0.0043, 0.0824], ["Ga", 0.7512, 0.2551, 0.0818], ["Al", 0.4979, 0.5, 0.0829], ["Ga", 0.7454, 0.7563, 0.0833], ["As", 0.1205, 0.3719, 0.0385], ["As", 0.3858, 0.1367, 0.0366], ["As", 0.1315, 0.8817, 0.0443], ["As", 0.3832, 0.63, 0.041], ["As", 0.6239, 0.3803, 0.0398], ["As", 0.8756, 0.1212, 0.0394], ["As", 0.6072, 0.8704, 0.0412], ["As", 0.8747, 0.6225, 0.0468], ["Al", 0.031, 0.2123, 0.9989], ["Ga", 0.2473, 0.0082, 0.0022], ["Al", 0.0133, 0.7402, 0.0088], ["Ga", 0.2213, 0.5405, 0.0053], ["Al", 0.5254, 0.2532, 0.9908], ["Ga", 0.7003, 0.0335, 0.0071], ["Al", 0.5294, 0.7054, 0.9895], ["Ga", 0.7337, 0.5298, 0.002], ["O", 0.378, 0.3683, 0.553], ["Si", 0.8913, 0.7118, 0.7147], ["Ti", 0.624, 0.8375, 0.5643], ["O", 0.5004, 0.4369, 0.8214], ["Si", 0.7618, 0.4942, 0.7463], ["O", 0.5258, 0.9082, 0.5328], ["O", 0.8569, 0.168, 0.5663], ["Si", 0.5859, 0.3798, 0.8564], ["O", 0.2728, 0.535, 0.5082], ["O", 0.427, 0.0394, 0.8239], ["O", 0.9068, 0.8278, 0.9859], ["Si", 0.942, 0.1687, 0.9091], ["O", 0.6337, 0.1325, 0.6988], ["Ti", 0.2086, 0.1414, 0.9239], ["O", 0.6417, 0.6119, 0.4286], ["Si", 0.1615, 0.1338, 0.5587], ["Si", 0.8338, 0.4142, 0.4811], ["O", 0.893, 0.0012, 0.6335], ["O", 0.1995, 0.1108, 0.6678], ["Si", 0.3635, 0.5052, 0.5435], ["O", 0.6932, 0.7042, 0.9839], ["O", 0.9505, 0.8376, 0.5838], ["Ti", 0.7661, 0.0945, 0.6014], ["O", 0.2017, 0.5194, 0.8837], ["O", 0.8425, 0.8462, 0.7236], ["Ti", 0.8362, 0.3271, 0.6758], ["Si", 0.547, 0.7738, 0.6549], ["O", 0.4228, 0.8687, 0.8902], ["O", 0.9639, 0.3574, 0.5929], ["Si", 0.4489, 0.9299, 0.7948], ["O", 0.1321, 0.4885, 0.726], ["Ti", 0.4999, 0.2684, 0.5666], ["O", 0.844, 0.481, 0.6501], ["O", 0.3137, 0.5794, 0.5806], ["O", 0.6333, 0.718, 0.8887], ["O", 0.2417, 0.0782, 0.5248], ["Ti", 0.31, 0.2092, 0.6419], ["Ti", 0.4191, 0.8366, 0.4973], ["O", 0.355, 0.1244, 0.8993], ["O", 0.4376, 0.1227, 0.6686], ["Ti", 0.5234, 0.025, 0.7021], ["O", 0.9478, 0.7569, 0.5128], ["Ti", 0.9627, 0.503, 0.612], ["O", 0.634, 0.6177, 0.8159], ["O", 0.5813, 0.4363, 0.8991], ["Ti", 0.6832, 0.5286, 0.6486], ["Si", 0.7763, 0.7349, 0.884], ["O", 0.6215, 0.1406, 0.9786], ["O", 0.4652, 0.3461, 0.9548], ["O", 0.1144, 0.6474, 0.9897], ["Si", 0.2967, 0.6226, 0.8895], ["Si", 0.9924, 0.7295, 0.5561], ["O", 0.4326, 0.6199, 0.7767], ["O", 0.6807, 0.7062, 0.5355], ["O", 0.3397, 0.7836, 0.5429], ["O", 0.6718, 0.5468, 0.5986], ["O", 0.3262, 0.2315, 0.4609], ["O", 0.795, 0.7638, 0.4564], ["O", 0.2752, 0.8985, 0.6844], ["Si", 0.3027, 0.5818, 0.4645], ["O", 0.1904, 0.5705, 0.4349], ["O", 0.725, 0.954, 0.5808], ["O", 0.8797, 0.3606, 0.5229], ["Si", 0.1396, 0.6285, 0.7346], ["O", 0.5399, 0.7597, 0.476], ["O", 0.039, 0.464, 0.9339], ["O", 0.2669, 0.4853, 0.956], ["O", 0.4524, 0.2844, 0.6222], ["Ti", 0.6761, 0.6769, 0.4789], ["Si", 0.3441, 0.8426, 0.9314], ["O", 0.0868, 0.9115, 0.6422], ["O", 0.5537, 0.2419, 0.8569], ["O", 0.7898, 0.4545, 0.957], ["O", 0.7975, 0.6048, 0.7178], ["O", 0.2564, 0.7388, 0.9134], ["Si", 0.1609, 0.9809, 0.6774], ["O", 0.0161, 0.7047, 0.4412], ["Si", 0.9423, 0.2774, 0.5536], ["O", 0.4959, 0.5571, 0.5334], ["O", 0.0531, 0.9698, 0.7093], ["O", 0.0679, 0.1081, 0.8992], ["O", 0.0075, 0.6801, 0.74], ["O", 0.6187, 0.4918, 0.7535], ["O", 0.5426, 0.5599, 0.9686], ["Ti", 0.586, 0.2233, 0.6526], ["O", 0.2613, 0.7622, 0.6213], ["O", 0.415, 0.9784, 0.4642], ["O", 0.7201, 0.4183, 0.843], ["O", 0.9416, 0.4799, 0.4612], ["O", 0.4378, 0.7945, 0.9617], ["O", 0.8376, 0.7109, 0.9253], ["O", 0.4238, 0.7266, 0.6735], ["Si", 0.7924, 0.7874, 0.9631], ["O", 0.6218, 0.3631, 0.5525], ["O", 0.7671, 0.3163, 0.4575], ["O", 0.9371, 0.7486, 0.6705], ["O", 0.9015, 0.2887, 0.887], ["Si", 0.9388, 0.7918, 0.4666], ["O", 0.1961, 0.2988, 0.9168], ["O", 0.7345, 0.5182, 0.4976], ["O", 0.3379, 0.8376, 0.7887], ["O", 0.1231, 0.1156, 0.4347], ["Ti", 0.365, 0.1208, 0.4926], ["O", 0.7768, 0.2048, 0.6475], ["O", 0.6084, 0.122, 0.4364], ["O", 0.8385, 0.0738, 0.9081], ["O", 0.4895, 0.9769, 0.7526], ["O", 0.2057, 0.6525, 0.7763], ["Si", 0.7397, 0.9739, 0.9035], ["O", 0.9946, 0.3112, 0.679], ["O", 0.4198, 0.5718, 0.9053], ["Si", 0.4926, 0.474, 0.9352], ["Si", 0.5406, 0.5378, 0.7905], ["Si", 0.2657, 0.714, 0.5761], ["Si", 0.177, 0.4397, 0.9237], ["O", 0.207, 0.6858, 0.6971], ["Si", 0.2885, 0.7632, 0.6678], ["Ti", 0.1232, 0.4081, 0.68], ["O", 0.2446, 0.1859, 0.5936], ["O", 0.6357, 0.3802, 0.6644], ["Ti", 0.9274, 0.9091, 0.6826], ["O", 0.0752, 0.0344, 0.5779], ["O", 0.6393, 0.6716, 0.6672], ["Ti", 0.644, 0.519, 0.5458], ["O", 0.8297, 0.5216, 0.787], ["O", 0.344, 0.6755, 0.8443], ["O", 0.5804, 0.9, 0.6743], ["O", 0.092, 0.5158, 0.6414], ["O", 0.8002, 0.3729, 0.7259], ["O", 0.6147, 0.0224, 0.8883], ["O", 0.1525, 0.1327, 0.977], ["Ti", 0.5057, 0.7639, 0.8625], ["O", 0.9495, 0.2356, 0.9538], ["O", 0.5432, 0.7875, 0.6079], ["O", 0.3132, 0.7302, 0.4625], ["O", 0.2718, 0.9569, 0.9477], ["O", 0.2595, 0.3391, 0.6677], ["O", 0.5416, 0.8423, 0.8188], ["O", 0.9605, 0.9277, 0.4581], ["O", 0.7266, 0.9088, 0.9465], ["O", 0.4759, 0.162, 0.5293], ["Ti", 0.4842, 0.1023, 0.8698], ["Si", 0.7576, 0.5468, 0.8268], ["Ti", 0.9029, 0.3881, 0.9308], ["O", 0.9328, 0.6104, 0.5743], ["Si", 0.326, 0.6971, 0.7957], ["O", 0.6138, 0.1588, 0.6021], ["O", 0.4211, 0.5158, 0.4515], ["O", 0.1316, 0.7152, 0.56], ["Si", 0.003, 0.9494, 0.6057], ["O", 0.7909, 0.8735, 0.8729], ["O", 0.8293, 0.6366, 0.8543], ["O", 0.0711, 0.2311, 0.5409]]}, "definitions": "The barrier for holes is the channel's valence edge less the insulator's, and that for electrons is the insulator's conduction edge less the channel's. By our own rule, the glass's valence edge passes over one filled level for every 20 anions, which in oxides usually puts it 0.2 to 0.7 eV under the highest, and with nitrogen can put it further. Its conduction edge passes over up to as many empty levels that are spread over fewer than ten atoms.", "notes_on_the_results": {"why_null": "Most of this design's stacks have no gap, so charge can cross their interfaces and pin the line-up. The mean barriers are left null, as are those of each stack with no gap."}, "run_times": ["r²SCAN and HSE06 on the channel's crystal in our DFT code (8 atoms): 41 s on 16 vCPUs (AMD EPYC).", "melt, quench and vibrations of the glass with PET-MAD, 6 runs (111 atoms): 844 to 1,694 s each on 4 vCPUs (AMD EPYC, Intel Xeon).", "r²SCAN relaxation of the glass in our DFT code, 6 runs (111 atoms): 128 to 650 s each on 16 vCPUs (AMD EPYC).", "levels of the glass in our DFT code, once with HSE06 and twice with dielectric-dependent PBE0, 6 runs (111 atoms): 292 to 588 s each on 16 vCPUs (AMD EPYC, Intel Xeon).", "melt and quench of the insulator on the channel with PET-MAD, 10 runs (241 atoms): 1,156 to 1,489 s each on 16 vCPUs (AMD EPYC).", "r²SCAN relaxation of the stack in our DFT code, 10 runs (241 atoms): 225 to 850 s each on 16 vCPUs (Intel Xeon)."]}